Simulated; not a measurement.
{"series": "Permittivity and gap: anatase TiO₂ with n times 1 Y for Ti and 1 Cl for O, in the lowest arrangement found, stress-free", "what_changes": "the share", "about": "These values are gathered from the members' own records, and the series may have further members that aren't given here. A pair of members is compared in the methods that have both. The methods disagree on it if two put it in opposite orders, each by more than any stated margin, and it's otherwise too close to tell if one is within that margin. Signs are counted likewise. A percentage is null where the mean size is within the margin. Agreement between methods doesn't show that they're right.", "quantities": [{"quantity": "1000 over the mean static permittivity", "methods_and_checks": [{"for": ["n = 0"], "about": "DFT in VASP at 0 K, in small ordered cells, from structures that the learned potential PET-MAD proposed. Each functional has its own relaxations. A ferroelectric cell's permittivity is that of one frozen domain. So a dopant or strain that makes it more polar can lower it here, and yet raise it at room temperature, by bringing the Curie point nearer. No such permittivity has a check against measurements. Of the checks against measurements that bear on such cells, r²SCAN+rVV10 passed 1 and missed 2, as the members' records say."}, {"for": ["n = 1 in 16 formula units, Ti₁₅YO₃₁Cl", "n = 1 in 8 formula units, Ti₇YO₁₅Cl", "n = 2 in 8 formula units, Ti₆Y₂O₁₄Cl₂"], "about": "DFT in VASP at 0 K, in small ordered cells, from structures that the learned potential PET-MAD proposed. Each functional has its own relaxations. A ferroelectric cell's permittivity is that of one frozen domain. So a dopant or strain that makes it more polar can lower it here, and yet raise it at room temperature, by bringing the Curie point nearer. No such permittivity has a check against measurements. Of the checks against measurements that bear on such cells, r²SCAN+rVV10 passed 1 and missed 3, as the members' records say. It missed the check of changes with doping and alloying. A doped cell is one arrangement in one shape of cell, either of which can decide the sign of a change."}], "members": [{"member": "n = 0", "r²SCAN+rVV10": 21.0, "PBEsol": 19.3, "LDA": 22.4}, {"member": "n = 1 in 16 formula units, Ti₁₅YO₃₁Cl", "note": "By formal charges, its ions' shifts give a polarisation in µC/cm² of 3.8 in r²SCAN+rVV10, 3.6 in PBEsol and 3.6 in the LDA. In the LDA a direction is too flat to resolve, so the value may be as low as 0. Its own record lists a doubt.", "r²SCAN+rVV10": 20.0, "PBEsol": 17.9, "LDA": 16.6}, {"member": "n = 1 in 8 formula units, Ti₇YO₁₅Cl", "note": "By formal charges, its ions' shifts give a polarisation in µC/cm² of 7.2 in r²SCAN+rVV10, 6.6 in PBEsol and 8.6 in the LDA. Its own record lists a doubt.", "r²SCAN+rVV10": 10.8, "PBEsol": 16.3, "LDA": 17.9}, {"member": "n = 2 in 8 formula units, Ti₆Y₂O₁₄Cl₂", "note": "Its own record lists a doubt.", "r²SCAN+rVV10": 31.4, "PBEsol": 28.3, "LDA": 34.2}], "agreement": {"margin": 0.4, "all methods": {"on_each_member's_sign": {"agree": 4, "disagree": 0}, "on_each_pair's_order": {"agree": 5, "disagree": 1}}, "PBEsol against r²SCAN+rVV10": {"on_each_member's_sign": {"agree": 4, "disagree": 0}, "on_each_pair's_order": {"agree": 6, "disagree": 0}, "mean_difference": -0.35, "mean_absolute_difference_as_percent_of_the_mean_size": 14.9, "mean_absolute_difference_in_changes_between_members_as_percent_of_their_mean_size": 41.7}, "LDA against r²SCAN+rVV10": {"on_each_member's_sign": {"agree": 4, "disagree": 0}, "on_each_pair's_order": {"agree": 5, "disagree": 1}, "mean_difference": 1.98, "mean_absolute_difference_as_percent_of_the_mean_size": 17.7, "mean_absolute_difference_in_changes_between_members_as_percent_of_their_mean_size": 52.4}}}, {"quantity": "the permittivity between fields of ±1 MV/cm along the most polarisable axis", "methods_and_checks": [{"for": ["n = 0"], "about": "DFT in VASP at 0 K, in small ordered cells, from structures that the learned potential PET-MAD proposed. Each functional has its own relaxations. Of the checks against measurements that bear on such cells, r²SCAN+rVV10 passed none and missed 1, as the members' records say."}, {"for": ["n = 1 in 16 formula units, Ti₁₅YO₃₁Cl", "n = 1 in 8 formula units, Ti₇YO₁₅Cl", "n = 2 in 8 formula units, Ti₆Y₂O₁₄Cl₂"], "about": "DFT in VASP at 0 K, in small ordered cells, from structures that the learned potential PET-MAD proposed. Each functional has its own relaxations. Of the checks against measurements that bear on such cells, r²SCAN+rVV10 passed none and missed 1, as the members' records say. A doped cell is one arrangement in one shape of cell, either of which can decide the sign of a change."}], "members": [{"member": "n = 0", "r²SCAN+rVV10": 57.3, "PBEsol": 62.6, "LDA": 53.1}, {"member": "n = 1 in 16 formula units, Ti₁₅YO₃₁Cl", "note": "Its own record lists a doubt.", "r²SCAN+rVV10": 70.7, "PBEsol": 79.1, "LDA": 65.8}, {"member": "n = 1 in 8 formula units, Ti₇YO₁₅Cl", "note": "The field switches it in PBEsol. Its own record lists a doubt.", "r²SCAN+rVV10": 81.9, "PBEsol": 96.9, "LDA": 56.3}, {"member": "n = 2 in 8 formula units, Ti₆Y₂O₁₄Cl₂", "note": "Its own record lists a doubt.", "r²SCAN+rVV10": 50.3, "PBEsol": 61.9, "LDA": 41.6}], "agreement": {"margin": 2.0, "all methods": {"on_each_member's_sign": {"agree": 4, "disagree": 0}, "on_each_pair's_order": {"agree": 4, "disagree": 1, "too_close_to_tell": 1}}, "PBEsol against r²SCAN+rVV10": {"on_each_member's_sign": {"agree": 4, "disagree": 0}, "on_each_pair's_order": {"agree": 5, "disagree": 0, "too_close_to_tell": 1}, "mean_difference": 10.1, "mean_absolute_difference_as_percent_of_the_mean_size": 15.5, "mean_absolute_difference_in_changes_between_members_as_percent_of_their_mean_size": 29.9}, "LDA against r²SCAN+rVV10": {"on_each_member's_sign": {"agree": 4, "disagree": 0}, "on_each_pair's_order": {"agree": 5, "disagree": 1}, "mean_difference": -10.9, "mean_absolute_difference_as_percent_of_the_mean_size": 16.7, "mean_absolute_difference_in_changes_between_members_as_percent_of_their_mean_size": 62.8}}}, {"quantity": "the gap, in eV", "methods_and_checks": [{"for": ["n = 0"], "about": "DFT in VASP at 0 K, in small ordered cells, from structures that the learned potential PET-MAD proposed. Each functional has its own relaxations, but for the hybrids and any G₀W₀, which are on the r²SCAN+rVV10 structures. Of the checks against measurements that bear on such cells, HSE06 passed 1 and missed none, as the members' records say."}, {"for": ["n = 1 in 16 formula units, Ti₁₅YO₃₁Cl", "n = 1 in 8 formula units, Ti₇YO₁₅Cl", "n = 2 in 8 formula units, Ti₆Y₂O₁₄Cl₂"], "about": "DFT in VASP at 0 K, in small ordered cells, from structures that the learned potential PET-MAD proposed. Each functional has its own relaxations, but for the hybrids and any G₀W₀, which are on the r²SCAN+rVV10 structures. Of the checks against measurements that bear on such cells, HSE06 passed 1 and missed none, as the members' records say. A doped cell is one arrangement in one shape of cell, either of which can decide the sign of a change."}], "members": [{"member": "n = 0", "r²SCAN+rVV10": 2.55, "PBEsol": 2.14, "LDA": 2.11, "HSE06": 3.69, "dielectric-dependent hybrid": 3.5, "G₀W₀": 3.91}, {"member": "n = 1 in 16 formula units, Ti₁₅YO₃₁Cl", "note": "Its own record lists a doubt.", "r²SCAN+rVV10": 2.6, "PBEsol": 2.2, "LDA": 2.17, "HSE06": 3.75, "dielectric-dependent hybrid": 3.65}, {"member": "n = 1 in 8 formula units, Ti₇YO₁₅Cl", "note": "Its own record lists a doubt.", "r²SCAN+rVV10": 2.7, "PBEsol": 2.29, "LDA": 2.28, "HSE06": 3.87, "dielectric-dependent hybrid": 3.83}, {"member": "n = 2 in 8 formula units, Ti₆Y₂O₁₄Cl₂", "note": "Its own record lists a doubt.", "r²SCAN+rVV10": 2.95, "PBEsol": 2.55, "LDA": 2.53, "HSE06": 4.13, "dielectric-dependent hybrid": 4.31}], "agreement": {"margin": 0.02, "all methods": {"on_each_member's_sign": {"agree": 4, "disagree": 0}, "on_each_pair's_order": {"agree": 6, "disagree": 0}}, "PBEsol against r²SCAN+rVV10": {"on_each_member's_sign": {"agree": 4, "disagree": 0}, "on_each_pair's_order": {"agree": 6, "disagree": 0}, "mean_difference": -0.405, "mean_absolute_difference_as_percent_of_the_mean_size": 15.0, "mean_absolute_difference_in_changes_between_members_as_percent_of_their_mean_size": 3.1}, "LDA against r²SCAN+rVV10": {"on_each_member's_sign": {"agree": 4, "disagree": 0}, "on_each_pair's_order": {"agree": 6, "disagree": 0}, "mean_difference": -0.428, "mean_absolute_difference_as_percent_of_the_mean_size": 15.8, "mean_absolute_difference_in_changes_between_members_as_percent_of_their_mean_size": 5.4}, "HSE06 against r²SCAN+rVV10": {"on_each_member's_sign": {"agree": 4, "disagree": 0}, "on_each_pair's_order": {"agree": 6, "disagree": 0}, "mean_difference": 1.16, "mean_absolute_difference_as_percent_of_the_mean_size": 43.0, "mean_absolute_difference_in_changes_between_members_as_percent_of_their_mean_size": 10.8}, "dielectric-dependent hybrid against r²SCAN+rVV10": {"on_each_member's_sign": {"agree": 4, "disagree": 0}, "on_each_pair's_order": {"agree": 6, "disagree": 0}, "mean_difference": 1.12, "mean_absolute_difference_as_percent_of_the_mean_size": 41.6, "mean_absolute_difference_in_changes_between_members_as_percent_of_their_mean_size": 100.8}}}]}